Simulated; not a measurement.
{"formula": "C13H13BrN2O2", "space_group": "P2_1", "property": "refractive index and optical absorption", "method": {"name": "r²SCAN+rVV10 by independent particles, moved to HSE06's gap, without excitons, local fields, phonons or spin–orbit coupling", "program": "dft", "known_error": "In our tests on three crystals of molecules or rare-gas atoms the refractive index was 6 to 9% too high, partly because their relaxed cells are denser than the measured ones."}, "notes": ["Local fields, which are strong in a molecule or a molecular ion, would lower the index most along its bonds, and can halve the birefringence, though they hardly changed a carbonate's.", "The onsets rest on HSE06's gap, which is too narrow in such crystals, and leave out excitons, which lower a real edge and so take back much of that error, or reverse it. In our two tests, that gap lay 0.3 and 0.4 eV above the measured edge of absorption.", "Coordinates of k are in the reciprocal axes of the conventional cell.", "The remaining notes are on the crystal's structure and ground state.", "In a crystal of molecules, the gap in r²SCAN+rVV10 was typically 35 to 45% narrower than by G₀W₀ in our tests."], "structure": {"cell": {"a": 10.312, "b": 5.587, "c": 11.038, "beta": 108.85}, "sites": [["C", "2a", 0.0041, 0, 0.3712], ["C", "2a", 0.0089, 0.2209, 0.3152], ["C", "2a", 0.0937, 0.3534, 0.015], ["C", "2a", 0.1084, 0.8287, 0.766], ["C", "2a", 0.1223, 0.3869, 0.6553], ["C", "2a", 0.2335, 0.7132, 0.7904], ["C", "2a", 0.242, 0.4913, 0.7358], ["C", "2a", 0.3093, 0.1673, 0.0892], ["C", "2a", 0.3786, 0.3685, 0.7608], ["C", "2a", 0.3825, 0.9287, 0.1253], ["C", "2a", 0.3989, 0.858, 0.2646], ["C", "2a", 0.4348, 0.6688, 0.6167], ["C", "2a", 0.4517, 0.4223, 0.6608], ["H", "2a", -0.0086, 0.3117, 0.0158], ["H", "2a", 0.0918, 0.4037, 0.9188], ["H", "2a", 0.0966, 0.9164, 0.4334], ["H", "2a", 0.102, 1.0003, 0.8092], ["H", "2a", 0.1273, 0.214, 0.6123], ["H", "2a", 0.1378, 0.498, 0.0816], ["H", "2a", 0.3271, 0.7931, 0.8526], ["H", "2a", 0.3206, 0.7925, 0.061], ["H", "2a", 0.3252, 0.9418, 0.3031], ["H", "2a", 0.3619, 0.1735, 0.7551], ["H", "2a", 0.3898, 0.664, 0.2692], ["H", "2a", 0.412, 0.3063, 0.5775], ["H", "2a", 0.4666, 0.3694, 0.9593], ["O", "2a", 0.1733, 0.1388, 0.0545], ["O", "2a", 0.3635, 0.3598, 0.0899], ["N", "2a", 0.4198, 0.8631, 0.5788], ["N", "2a", 0.4794, 0.445, 0.8804], ["Br", "2a", 0.1794, 0.3838, 0.3512]], "relaxed_in": "r²SCAN+rVV10", "starting_structure": "a measured one from the Crystallography Open Database"}, "values": {"refractive_index_at_long_wavelengths": 1.71, "electronic_permittivity": 2.93, "refractive_index_at_589_nm": 1.74, "refractive_index_at_589_nm_by_polarisation": {"at 3° from c": 1.61, "along b": 1.79, "nearly perpendicular to the bc plane": 1.83}, "birefringence_at_long_wavelengths": 0.199, "birefringence_at_589_nm": 0.219, "abbe_number": 35, "onset_of_direct_absorption_at_1_per_μm_eV": 4.81, "onset_above_band_gap_eV": 0.13, "onset_of_direct_absorption_at_10_per_μm_eV": 5.1, "direct_absorption_at_589_nm_per_μm": 0, "efficiency_of_an_ideal_solar_cell_0.5_μm_thick_by_direct_absorption_percent": 0.0}, "ground_state": {"method": "r²SCAN+rVV10", "program": "dft", "energy_above_hull_meV_per_atom": 266, "magnetic_order": "none"}, "notes_on_the_results": {"notes": ["Every transition is moved up by 1.07 eV, which makes the least direct gap 4.81 eV, as in HSE06. The band gap in HSE06 is 4.68 eV, and without phonons nothing is absorbed between the two.", "The transition across r²SCAN+rVV10's least direct gap, at the zone-boundary point k = (0.5, 0, 0), is weak: its Kane energy 2|p|²/m is 0.02 eV, as a mean over polarisations. The first transition at that point whose mean Kane energy is 1 eV or more lies 1.08 eV higher.", "Some polarisation reaches 1 per μm at 4.81 eV, and at 5.06 eV all of them do, a spread of 0.25 eV. The first polarisation lies perpendicular to the bc plane and the last at 5° from c, 84° apart.", "Up to 12 eV, the mean ε₂, smoothed by 0.1 eV, has 6 peaks, of which the lowest in energy and the most prominent are 0.47 at 5.1 eV, 3.2 at 5.9 eV, 3.8 at 9.1 eV and 2.4 at 11.2 eV.", "The remaining notes are on the crystal's structure and ground state.", "Its volume ends 6% smaller than in the measured structure from which it began. The calculation leaves out thermal and zero-point expansion."]}, "run_times": {"this_property": ["HSE06 single point with band energies (62 atoms, 12 k-points, bands at 9 k-points): 43 s on 16 vCPUs (AMD EPYC).", "r²SCAN+rVV10 single point with independent-particle optics (62 atoms, 32 k-points, 16-point k-mesh for the optics, 242 bands, k·p interpolation between the k-points): 53 s on 16 vCPUs (Intel Xeon).", "r²SCAN+rVV10 single point with independent-particle optics (62 atoms, 32 k-points, 1 k-point for the optics, 93 empty bands): 66 s on 16 vCPUs (Intel Xeon).", "Together these used 43 vCPU-minutes."]}}